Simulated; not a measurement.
{"formula": "SrLa2YFe", "space_group": "P4/mmm", "property": "magnetic ground state among collinear orders", "method": {"name": "r²SCAN", "program": "dft", "known_error": "On metals of V to Ni other than oxides and halides in our tests, it told rightly whether a magnet has a net moment or is an antiferromagnet in 82 of 96, made strong magnets' net moments 14% too large on average, and gave moments to 13 of 22 that have no magnetic order. Its competing phases and elements may have used any of our builds. Put on one zero, their energies agreed within 0.13 meV per atom in nine of ten, but about one magnetic run in fifty ended in another state."}, "notes": ["The moments are spins alone, and a site's is that within a sphere whose radius is about 0.4 of its atom's shortest bond.", "r²SCAN puts the magnetic metals Cr, Fe and Co too low in energy beside many of their compounds, so one that has been made can seem unstable, most of all where that element is among its competing phases.", "Plain r²SCAN's moments in the antiferromagnetic metals that we tested were about right where the measured ones are large, but 1 to 2 μB too high where those are about 2 μB or less. Plain r²SCAN also gives moments, small or large, to many metals that have no magnetic order."], "caution": "Some of these results are doubtful; see the notes after them.", "values": {"magnetic_order": "antiferromagnetic", "kind_of_order_is_decided_in_this_method": true, "net_moment_μB_per_formula_unit": 0.0, "site_moments_μB": {"Y": [0.3, -0.3], "Fe": [1.72, -1.72]}, "list_of_orders": [{"order": "the ground state's order (spins opposed in all of the Fe–Fe pairs at 5.49 Å and none at 5.76 Å)", "energy_meV_per_magnetic_atom": -115}, {"order": "spins opposed in all of the Fe–Fe pairs at 5.49 Å and all at 5.76 Å", "energy_meV_per_magnetic_atom": -76}, {"order": "spins opposed in half of the Fe–Fe pairs at 5.49 Å and none at 5.76 Å", "energy_meV_per_magnetic_atom": -26}, {"order": "spins opposed in half of the Fe–Fe pairs at 5.49 Å and all at 5.76 Å", "energy_meV_per_magnetic_atom": -6.2}, {"order": "parallel spins on Fe", "energy_meV_per_magnetic_atom": 0}]}, "structure": {"cell": {"a": 5.567, "c": 5.718}, "sites": [["Sr", "1a", 0, 0, 0], ["La", "2e", 0, 0.5, 0.5], ["Y", "1c", 0.5, 0.5, 0], ["Fe", "1d", 0.5, 0.5, 0.5]], "relaxed_in": "r²SCAN", "starting_structure": "a calculated one from the Alexandria database"}, "ground_state": {"method": "r²SCAN", "program": "dft", "energy_above_hull_meV_per_atom": 188}, "notes_on_the_results": {"notes": ["By their coarse meshes of k-points, the list's energies can be several meV off.", "Spins are opposed in all of the Fe–Fe pairs at 5.57 Å and in none at 5.72 Å. The spins form alternating (110) layers, 3.9 Å apart.", "This is the lowest state found from 11 collinear starts. The list's distances and energies, per Fe, are from rougher runs with fewer k-points, on the structure relaxed from parallel spins. With the two compared states relaxed and with the full k-points, this state lies 128 meV per Fe below the state whose large Fe spins are parallel. The list leaves out further states, from +13.5 up."]}}